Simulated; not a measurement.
{"step": "Mo(C6H6)(CO)3* → Mo(cyclo[CCHCHCHCHCH])(CO)3* + H*", "covered_by": "C6H6*, 3 in the cell, or 1.7 a nm²", "abbreviations": {"C6H6": "benzene, C6H6"}, "face": "Mo(110)", "about": "Part of a network of reactions for the thermal atomic layer deposition of Mo on itself. The slab was cut from the crystal at rev-vdW-DF2's lattice (a = 3.149 Å), and is 6.7 Å thick, with its lowest 50% of atoms held. In rev-vdW-DF2's tests of this slab with Cl, CO and an adatom, a finer k-mesh than the energies' moved an energy of adsorption by up to 0.03 eV (1.5%), a wider cell (where the site was the same) by 0.02 eV (0.8%), and more held layers by 0.02 eV (0.9%), where the percentages are of those energies' mean size. ", "method": "Plane-wave PAW DFT in our DFT code. rev-vdW-DF2 made the structures and vibrations, from starts that learned potentials proposed, and r²SCAN+rVV10, optB88-vdW and RPBE are single points on those structures. optB88-vdW is close kin to rev-vdW-DF2, so their agreement shows little. RPBE has no dispersion, so it binds large fragments too weakly, to the slab and to each other. A star marks what is adsorbed. Energies are electronic, with no zero-point energy unless they say so. PET-MAD ran with D3 dispersion. The slab is Mo100, with its lowest 50 atoms held, in a cell of 1.75 nm² by 25 Å, with a dipole correction. Its k-mesh is 2×2 shifted for structures and 3×3 for energies, which are extrapolated from a Gaussian smearing of 0.2 eV. Each energy had a search for lower electronic states. rev-vdW-DF2's also tested for a magnet, and the other methods have spin only where it found one. In a bond or a structure the slab's atoms are marked (s) and the layer's (l), and z is from the slab's highest atom under the layer alone. Atoms count as bonded within 1.22 times the sum of their covalent radii plus 0.1 Å, and hollows of different stacking aren't told apart. Wavenumbers are with the slab held still, so by the reduced mass the stretch of a bond to one of its atoms is too low, by up to about half where that atom is much the lighter. The layer is held still too, so the stretch of a heavy atom's bond to one of its light atoms can be several times too low. The layer's copies are spectators, and whatever the equation names is added to them. Every structure has that same count, which stay whole on the slab but are arranged anew, and its energy is taken against the layer alone, as its own search arranged it, which needn't be the lowest way. What is added can squeeze the spectators into the rest of a small cell, which can cost more than on a wide face at this coverage. Only a metal atom that is added, bare or in a complex, may bond to spectators, and not if one of its ligands is their like. Any other bond to one counts as another species, and so as another step. Whether such a layer would form, or last at a process's temperature, isn't tested here. Each reactant and product is at its lowest found, in a cell of its own with the whole layer. But Mo(C6H6)(CO)3* was sought by landing the free molecule, so a lower form may lie behind a barrier. A path may pass through such a form, and the values still count from the given one.", "the_layer_alone_in_rev-vdW-DF2": {"copies_by_their_bonds": {"C to 1 Mo (×3); C to 2 Mo (×2); C to 3 Mo": 3}}, "search": "The learned potential PET-MAD began 18 scans and 40 guesses with the bonds half made, tried tops in 64 further arrangements of the spectators, and refined the lowest. A further search put DFT's top on the clean face among the spectators. DFT tried only the lowest few paths, and a lower one may exist. Moves between sites, of the spectators too, are taken to be faster than the step.", "known_errors": ["Against 15 barriers of small molecules on Ru, Rh, Ir and NiAl, derived from measurements (three are those of functionals that match molecular beams, one of them RPBE), the mean absolute error was 0.41 eV (46% of the mean size) in rev-vdW-DF2, 0.50 (55%) in r²SCAN+rVV10, 0.35 (39%) in optB88-vdW and 0.16 (18%) in RPBE. On average rev-vdW-DF2 put the 7 from the gas 0.56 eV (77%) too low, the 5 splittings on the surface 0.29 eV (31%) too low and the 3 recombinations 0.28 eV (22%) too high. In rev-vdW-DF2, 29 differences between them of over 0.2 eV (0.87 on average) were 58% off, and 86% had the right sign. So rev-vdW-DF2 missed our pass mark (0.2 eV and 25%, with differences under 50% off and 85% right in sign). RPBE met it. Trends between faces are barely tested. No measured case had a halogen, a precursor or a large ligand, or was on Mo or a silicide.", "In all 26 whole reactions that were checked against tabulated enthalpies (of metal halides, carbonyls and RuO₄), all four methods put the way from the gaseous precursor to the film too far uphill, by a mean 1.6 to 1.9 eV a molecule (47% to 57% of the mean size). Their spread doesn't show this error, and how it's shared among the steps is unknown.", "That check is of clean faces. Among spectators only two values were checked, water's binding among O on Ru and CO's barrier to burning among O on Rh (with 0.44 of a layer, against the measured 0.5), and the mean absolute error was 0.18 eV (20% of the mean size) in rev-vdW-DF2, 0.33 (37%) in r²SCAN+rVV10, 0.18 (21%) in optB88-vdW and 0.27 (30%) in RPBE. These are too few for a pass.", "A lower arrangement may exist. A fragment that is no step's reactant has seldom had such a start.", "Of 161 random states and tops on covered faces, a search twice as long from another seed found one lower by over 0.1 eV for 29 (18%), by 1.12 eV at most, and only a higher one for 25. It found one for 1 of the 2 that had none.", "In 14 random cases with no spin in the narrower cells, VASP's r²SCAN+rVV10 gave the saddles' heights over their two ends within 0.008 eV of this program's on average (1.0% of their mean size), and 0.04 eV at worst."], "outcome": "The top is a saddle that was converged on DFT's forces, with a negative curvature along its mode. DFT relaxations from its two sides gave the structures before and after it. Those could stop at 0.05 eV/Å, so either may be a shelf and no true minimum.", "top_above_the_reactants_eV": {"covered": {"rev-vdW-DF2": 2.16, "r²SCAN+rVV10": 2.3, "optB88-vdW": 2.19, "RPBE": 2.49, "range": "0.33 eV, 14% of their mean size (0.14 eV without RPBE)"}}, "top_above_the_free_molecule_eV": {"covered": {"rev-vdW-DF2": -3.24, "r²SCAN+rVV10": -3.67, "optB88-vdW": -2.99, "RPBE": 0.15, "range": "3.82 eV, 152% of their mean size (0.68 eV without RPBE)", "signs": "differ, but only by RPBE's"}, "clean": {"rev-vdW-DF2": -4.17, "r²SCAN+rVV10": -4.56, "optB88-vdW": -3.84, "RPBE": -1.49}}, "rise_of_the_top_from_the_clean_face_eV": {"rev-vdW-DF2": 0.94, "r²SCAN+rVV10": 0.89, "optB88-vdW": 0.85, "RPBE": 1.65, "range": "0.80 eV, 74% of their mean size (0.09 eV without RPBE)", "signs": "agree"}, "entrance": "PET-MAD pressed the molecule through the layer onto the slab and lifted it off in several ways, and DFT relaxed only the highest point of the lowest one or two, with the height of its centre held and springs that keep its bonds from stretching far, which can raise it. A point whose layer then moved by over 0.8 Å is passed over, so the easiest way in may be lower. It lay 5.4 Å from the slab, and at -0.27 eV against the free molecule in rev-vdW-DF2. So no clear barrier over the gas was seen, but the potential may hide one further in. The layer moved by up to 0.3 Å in that relaxation, so a point further in may lie higher.", "rates": {"about": "By transition-state theory, at kT/h over the highest in free energy of the top and the two sides, with no tunnelling, diffusion or count of equivalent paths. Where two fragments meet, a constant is per site, and is to be multiplied by both coverages. The adsorbate's atoms vibrate harmonically on a rigid slab, with imaginary modes and those under 50 cm⁻¹ raised to that, which understates the entropy of what is loosely bound. They leave out the layer's own vibrations and the entropy of its arrangements. The products apart have no energy here, so no rise to them is counted.", "°C": [200, 300, 400], "forward": {"rev-vdW-DF2_zero_point_change_to_the_top_eV": -0.17, "rev-vdW-DF2_prefactor_over_the_top_at_300_°C_per_s": "1.8e+13", "log10_rate_constant_per_s": {"rev-vdW-DF2": [-8.1, -4.3, -1.6], "r²SCAN+rVV10": [-9.5, -5.5, -2.6], "optB88-vdW": [-8.4, -4.5, -1.8], "RPBE": [-11.6, -7.2, -4.1], "range": [3.5, 2.9, 2.5], "range_without_RPBE": [1.4, 1.2, 1.0]}}, "from_the_gas": {"about": "Of an ideal gas that is trapped at every collision, and then either leaves or takes this step, on 15 sites a nm². It assumes a free way to where the path begins, which may be a ready hole in the layer, so the real chance may be orders of magnitude lower.", "collisions_per_site_and_s_at_10_Pa": [5000.0, 4600.0, 4200.0], "log10_chance_per_collision_if_the_way_in_is_free": {"rev-vdW-DF2": [0.0, 0.0, 0.0], "r²SCAN+rVV10": [0.0, 0.0, 0.0], "optB88-vdW": [0.0, 0.0, 0.0], "RPBE": [-6.7, -6.8, -6.7], "range": [6.7, 6.8, 6.7], "range_without_RPBE": [0.0, 0.0, 0.0]}}}, "in_rev-vdW-DF2": {"apart": {"Mo(C6H6)(CO)3*": "Mo to 3 Mo; C to 3 Mo (×3); O to 2 Mo (×2); O to 1 Mo", "H*": "H to 3 Mo"}, "along_the_path": {"before": {"eV_against_the_top_on_the_structures_mesh": -0.14, "parting_C10–H11_Å": 1.11, "bonded": "Mo to 3 Mo; H to 1 Mo; C to 3 Mo (×2); O to 1 Mo; O to 2 Mo"}, "top": {"eV_against_the_top_on_the_structures_mesh": 0.0, "parting_C10–H11_Å": 1.36, "bonded": "Mo to 3 Mo; C to 1 Mo; H to 1 Mo; C to 3 Mo (×2); O to 1 Mo; O to 2 Mo"}, "after": {"eV_against_the_top_on_the_structures_mesh": -0.82, "parting_C10–H11_Å": 2.45, "bonded": "Mo to 3 Mo; C to 1 Mo; H to 3 Mo; C to 3 Mo (×2); O to 1 Mo; O to 2 Mo"}}, "at_the_top": {"bonds_to_the_slab_Å": {"Mo1–Mo(s)": [2.91, 2.95, 3.06], "C10–Mo(s)": [2.22], "H11–Mo(s)": [1.85], "C16–Mo(s)": [2.22, 2.27, 2.38], "O17–Mo(s)": [2.11], "C18–Mo(s)": [2.16, 2.23, 2.27], "O19–Mo(s)": [2.12, 2.26]}, "own_bonds_Å": {"Mo1–C2": 2.37, "Mo1–C4": 2.33, "C2–C4": 1.42, "Mo1–C6": 2.37, "C4–C6": 1.42, "Mo1–C8": 2.41, "C6–C8": 1.41, "Mo1–C10": 2.46, "C8–C10": 1.45, "C10–H11": 1.36, "Mo1–C12": 2.39, "C2–C12": 1.42, "C10–C12": 1.45, "Mo1–C14": 1.98, "C14–O15": 1.16, "Mo1–C16": 2.09, "C16–O17": 1.3, "Mo1–C18": 2.1, "C18–O19": 1.39}, "bader_charge_e": -2.45, "bader_charges_e": {"Mo1": 1.19, "C2": -0.1, "C4": -0.1, "C6": -0.1, "C8": -0.14, "C10": -0.3, "C12": -0.14, "C14": 0.83, "O15": -1.12, "C16": -0.09, "O17": -1.1, "C18": -0.34, "O19": -1.07}, "work_function_eV": {"the_layer_alone": 3.73, "with_it": 3.59}, "wavenumbers_cm-1": "650i 62 73 81 111 132 145 146 198 240 255 259 291 302 310 326 353 380 384 400 420 448 467 469 489 517 572 578 590 626 708 757 795 851 862 914 922 977 981 988 1019 1122 1131 1194 1223 1311 1373 1379 1443 1450 1581 1920 2961 3043 3092 3096 3111", "to_the_nearest_spectators_Å": ["O17–H(l) 1.97", "O17–H(l) 2.03", "O19–H(l) 2.18"], "structure_Å": "Mo1 0.00 0.00 2.36; C2 1.74 0.07 3.97; H3 2.11 0.98 4.44; C4 0.63 -0.62 4.52; H5 0.15 -0.25 5.43; C6 0.16 -1.80 3.90; H7 -0.70 -2.34 4.31; C8 0.76 -2.26 2.70; H9 0.38 -3.18 2.25; C10 1.87 -1.57 2.06; H11 2.74 -2.51 1.59; C12 2.32 -0.39 2.77; H13 3.13 0.19 2.32; C14 -1.39 0.91 3.44; O15 -2.18 1.31 4.18; C16 0.42 1.85 1.49; O17 0.53 3.05 1.98; C18 -1.74 -0.51 1.29; O19 -3.09 -0.46 1.57; Mo(s) -0.32 -1.68 -0.04; Mo(s) -1.14 1.02 -0.11; Mo(s) 1.59 0.86 -0.11; Mo(s) 2.45 -1.75 -0.08; Mo(s) 0.65 3.46 -0.09; Mo(s) -2.97 -1.71 -0.14; Mo(s) -3.93 0.86 -0.06; H(l) 2.43 3.19 2.51; H(l) -1.39 3.24 2.59; H(l) -4.77 -1.53 2.48"}}, "notes": ["The two faces' tops are bound in unlike ways, so their difference includes a change of path."], "run_times": ["a search for a fragment's layers with the learned potential PET-MAD (172 atoms): 2,164 s on 16 vCPUs (Intel Xeon).", "anneals by molecular dynamics, and relaxations with a learned potential, and not DFT (136 atoms): 90 s on one shared H100.", "relaxations with a learned potential, and not DFT (136 atoms): 2 s on one shared H100.", "rev-vdW-DF2 relaxation of a slab in our DFT code, 4 runs (136 atoms): 226 to 452 s each on 16 vCPUs (AMD EPYC).", "rev-vdW-DF2 single point on a slab in our DFT code, with a search for lower electronic states, 2 runs (136 atoms): 68 to 576 s each on 16 vCPUs (AMD EPYC).", "a search for a fragment's poses with the learned potential PET-MAD (119 atoms): 2,247 s on 16 vCPUs (AMD EPYC).", "a search for a step's saddles with the learned potential PET-MAD, 3 runs (119 to 155 atoms): 1,545 to 2,689 s each on 16 vCPUs (AMD EPYC, Intel Xeon).", "a search for a fragment's poses among spectators with the learned potential PET-MAD (155 atoms): 2,660 s on 16 vCPUs (Intel Xeon).", "rev-vdW-DF2 search for a saddle and its ends in our DFT code, with the learned potential PET-MAD choosing the steps, 3 runs (155 atoms): 2,016 to 5,392 s each on 16 vCPUs (Intel Xeon).", "r²SCAN+rVV10 single point on a slab in our DFT code, with a search for lower electronic states, 2 runs (136 to 155 atoms): 278 to 331 s each on 16 vCPUs (AMD EPYC).", "optB88-vdW single point on a slab in our DFT code, with a search for lower electronic states, 2 runs (136 to 155 atoms): 112 to 174 s each on 16 vCPUs (AMD EPYC).", "RPBE single point on a slab in our DFT code, with a search for lower electronic states, 2 runs (136 to 155 atoms): 104 to 123 s each on 16 vCPUs (AMD EPYC).", "a run of our DFT code that needed more memory (155 atoms): 317 s on 16 vCPUs (AMD EPYC).", "rev-vdW-DF2 single point on a slab in our DFT code, with a search for lower electronic states (155 atoms): 435 s on 32 vCPUs (Intel Xeon).", "rev-vdW-DF2 force constants of an adsorbate by finite differences in our DFT code, 4 runs (155 atoms): 889 to 1,565 s each on 16 vCPUs (AMD EPYC)."]}